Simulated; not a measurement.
{"series": "Capture at the (+2/+1) level of Sb_Si in SiGe, ordered as zinc blende (the real alloy is random), alone and with a neighbouring defect", "what_changes": "the neighbour", "about": "These values are gathered from the members' own records, and the series may have further members that aren't given here. A pair of members is compared in the methods that have both. The methods disagree on it if two put it in opposite orders, each by more than any stated margin, and it's otherwise too close to tell if one is within that margin. Signs are counted likewise. A percentage is null where the mean size is within the margin. Agreement between methods doesn't show that they're right.", "quantities": [{"quantity": "the level above the valence band, in eV", "methods_and_checks": ["DFT, in supercells of 120 to 224 sites, with the screened hybrid HSE06, r²SCAN with 1/ε∞ of exact exchange (DD-r²SCAN), the middle-range hybrid HISS and plain r²SCAN. Each has its own band edges and its own curves, along the line between the two charges' minima. A small v is a vacancy. HSE06's levels passed their lab check, missing 55 measured ones, mostly in Si, Ge and GaN, by 0.13 eV on average (10% of the gap), while HISS's and r²SCAN's failed it. HSE06's differences within a host missed by 0.14 eV, nearly their own mean size, its only three in oxides were about 0.4 eV too shallow, and no gate oxide or silicon nitride was checked."], "members": [{"member": "Sb_Si–H_i", "note": "+1 is never the stable charge. Its own record has further notes.", "HSE06": 0.56}, {"member": "P_Ge–Sb_Si", "note": "Its own record has further notes."}]}, {"quantity": "the mean of the two charges' relaxation energies, in eV", "methods_and_checks": ["DFT, in supercells of 120 to 224 sites, with the screened hybrid HSE06, r²SCAN with 1/ε∞ of exact exchange (DD-r²SCAN), the middle-range hybrid HISS and plain r²SCAN. Each has its own band edges and its own curves, along the line between the two charges' minima. A small v is a vacancy. These missed their lab check: 20 in HSE06, mostly in GaN, were too large by 0.17 eV on average (53% of their mean), as an offset and not a factor, though changes within a host were good to 28%."], "members": [{"member": "Sb_Si–H_i", "note": "+1 is never the stable charge. Its own record has further notes.", "HSE06": 0.07, "DD-r²SCAN": 0.07, "HISS": 0.09, "r²SCAN": 0.06}, {"member": "P_Ge–Sb_Si", "note": "Its own record has further notes.", "HSE06": 0.24, "r²SCAN": 0.21}]}, {"quantity": "the classical barrier to capturing an electron, in eV, where the level is in the gap and the curves give one under 2.5", "methods_and_checks": ["DFT, in supercells of 120 to 224 sites, with the screened hybrid HSE06, r²SCAN with 1/ε∞ of exact exchange (DD-r²SCAN), the middle-range hybrid HISS and plain r²SCAN. Each has its own band edges and its own curves, along the line between the two charges' minima. A small v is a vacancy. These missed their lab check: half of 16 in HSE06 were 0.12 to 2.3 eV where the measured activation energy is under 0.09, so a high one doesn't show that the real capture is slow."], "members": [{"member": "Sb_Si–H_i", "note": "+1 is never the stable charge. Its own record has further notes. HSE06's and r²SCAN's rest on an extended curve."}, {"member": "P_Ge–Sb_Si", "note": "Its own record has further notes. HSE06's, DD-r²SCAN's and HISS's rest on an extended curve."}]}, {"quantity": "the classical barrier to capturing a hole, in eV, where the level is in the gap and the curves give one under 2.5", "methods_and_checks": ["DFT, in supercells of 120 to 224 sites, with the screened hybrid HSE06, r²SCAN with 1/ε∞ of exact exchange (DD-r²SCAN), the middle-range hybrid HISS and plain r²SCAN. Each has its own band edges and its own curves, along the line between the two charges' minima. A small v is a vacancy. These missed their lab check: half of 16 in HSE06 were 0.12 to 2.3 eV where the measured activation energy is under 0.09, so a high one doesn't show that the real capture is slow."], "members": [{"member": "Sb_Si–H_i", "note": "+1 is never the stable charge. Its own record has further notes."}, {"member": "P_Ge–Sb_Si", "note": "Its own record has further notes. r²SCAN's rests on an extended curve.", "HSE06": 0.07, "DD-r²SCAN": 0.03, "r²SCAN": 0.0}]}]}